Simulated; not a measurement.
{"formula": "EuYF5", "space_group": "C2/c", "property": "relaxed structure and formation energy", "method": {"name": "r²SCAN", "program": "dft", "known_error": "On oxides and halides in our tests, it missed measured formation enthalpies by 0.07 eV per atom and volumes by 1% on average. Its competing phases and elements may have used any of our builds. Put on one zero, their energies agreed within 0.13 meV per atom in nine of ten, but about one magnetic run in fifty ended in another state."}, "notes": ["A learned potential took the relaxation's first steps, and DFT finished it. No distortion of lower symmetry was looked for, except any that an order of spins or orbitals brings, so the crystal may be unstable against one.", "The hull is built from a list of measured and predicted phases of these elements, in the same method. Most of those were relaxed by a learned potential and then loosely by DFT, which in a few left the potential's cell as it was.", "In our tests the cohesive energies of 22 transition metals missed by 0.4 eV per atom on average, and a compound carries its elements' errors in proportion.", "A label such as F1 counts that element's sites, in the structure's order.", "Our list of phases has no other structure of this formula, so none was compared.", "r²SCAN can make the volume of a compound of divalent Eu 5% too small.", "r²SCAN can choose the wrong magnetic order, or give one to a crystal that really has none."], "caution": "Some of these results are doubtful; see the notes after them.", "structure": {"cell": {"a": 4.298, "b": 15.658, "c": 5.67, "beta": 93.07}, "sites": [["Eu", "4e", 0, 0.1759, 0.25], ["Y", "4e", 0, 0.4236, 0.25], ["F", "4e", 0, 0.8757, 0.25], ["F", "8f", 0.0094, 0.3102, 0.0008], ["F", "8f", 0.2346, 0.4617, 0.6027]], "relaxed_in": "r²SCAN", "before_relaxation": {"source": "a guess, made by putting other elements into another crystal's structure, and relaxing or resizing it with learned potentials", "space_group": "C2/c", "cell": {"a": 4.28, "b": 15.608, "c": 5.692, "beta": 93.3}, "sites": [["Eu", "4e", 0, 0.1761, 0.25], ["Y", "4e", 0, 0.4235, 0.25], ["F", "4e", 0, 0.8753, 0.25], ["F", "8f", 0.0091, 0.3101, 0.0001], ["F", "8f", 0.2345, 0.4617, 0.6023]]}}, "values": {"formation_energy_eV_per_atom": -4.323, "energy_above_hull_meV_per_atom": 0, "cohesive_energy_eV_per_atom": 5.85, "band_gap_eV": 1.34, "gap_is_direct": false, "least_direct_gap_eV": 1.36, "density_g_per_cm3": 5.85, "volume_Å3_per_atom": 13.61, "magnetic_order": "ferromagnetic", "kind_of_order_is_decided_in_this_method": false, "net_moment_μB_per_formula_unit": 7.0, "dimensions_of_bonding": 3, "is_polar": false, "nearest_neighbours_Å": {"Y–F": 2.24, "Eu–F": 2.54}, "neighbours": {"Eu": "10 F (8 at 2.54 to 2.62 and 2 at 2.95 Å)", "Y": "8 F (2 at 2.24, 4 at 2.27 and 2 at 2.28 Å) [YF₈ square antiprism]", "F1": "2 Y at 2.28 Å (142° apart) and 2 Eu at 2.95 Å", "F2": "1 Y at 2.27 Å and 3 Eu (1 at 2.54, 1 at 2.56 and 1 at 2.62 Å)", "F3": "2 Y at 2.24 and 2.27 Å (111° apart) and 1 Eu at 2.56 Å"}, "shortest_distances_of_other_pairs_Å": {"Y–Y": 3.71, "Eu–Y": 3.8}, "lowest_mixture_of_other_formulas": [{"formula": "YF3", "space_group": "Pnma", "share_of_atoms": 0.571, "formation_energy_eV_per_atom": -4.486, "structure_is_from": "the Materials Project"}, {"formula": "EuF2", "space_group": "Fm-3m", "share_of_atoms": 0.429, "formation_energy_eV_per_atom": -4.09, "structure_is_from": "the Materials Project"}], "energy_above_that_mixture_meV_per_atom": -6}, "notes_on_the_results": {"notes": ["The lowest orders that were compared lie within 1 meV per magnetic atom of each other, so in this method the crystal would order only below about 10 K, if at all, unless other pairs of spins couple more strongly.", "Through its 10 F, Eu shares faces with 2 Y, edges with 6 Eu and 3 Y, and corners with 2 Eu and 2 Y. Through its 8 F, Y shares faces with 2 Eu, edges with 3 Eu and 2 Y, and corners with 2 Eu and 2 Y.", "The formation energy is relative to distorted bcc Eu (antiferromagnetic in r²SCAN), hcp Y (ferromagnetic in r²SCAN, unlike the real metal; the moments lower that metal by about 40 meV per Y atom) and F₂ molecules.", "The relaxed crystal is itself among the listed phases, one built by analogy with a form of BaYF₅.", "The magnetic order is undecided, since the lowest states are too close to rank with confidence.", "The gap depends on the order: in r²SCAN and on the same k-points, another state, with opposed spins and no net moment, has a gap that is 0.09 eV wider.", "The band gap is indirect, from a point near k = (0.39, 0.03, 0.22) to Γ. Both edges of the gap belong to the majority spin. The least direct gap within one spin lies at Γ. r²SCAN puts europium's filled 4f states too high, so the real gap may be much wider than r²SCAN's. Here k is in the reciprocal axes of the conventional cell."]}, "run_times": {"relaxation_and_ground_state": ["The learned potential PET-OMat, first guess at the structure, which DFT may not use (14 atoms): 6 s on 4 vCPUs (AMD EPYC).", "r²SCAN single point, 7 runs (spin-polarised): from 13 s (14 atoms, 48 k-points) to 51 s (28 atoms, 18 k-points, light settings) on 4 vCPUs (Intel Xeon), summing to 3.2 min.", "r²SCAN single point, 8 runs (spin-polarised): from 9 s (28 atoms, 18 k-points, light settings) to 28 s (28 atoms, 120 k-points) on 16 vCPUs (Intel Xeon), summing to 2.0 min.", "r²SCAN relaxation (14 atoms, 48 k-points, spin-polarised, 6 steps): 13 s on 16 vCPUs (Intel Xeon).", "r²SCAN single point with band energies, 2 runs (14 atoms, 240 k-points, spin-polarised): 16 s (bands at 20 k-points) and 22 s (bands at 95 k-points) on 16 vCPUs (Intel Xeon).", "Together these used 60 vCPU-minutes."]}}